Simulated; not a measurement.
{"material": "amorphous Ni₄₄Pt₃₁B₁₈P₇", "nominal_atomic_percent": {"B": 18.0, "Ni": 44.0, "P": 7.0, "Pt": 31.0}, "how_its_cells_were_made": "The learned potential PET-MAD-S 1.6 cooled 6 melts of about 100 atoms (starting temperature 3700 to 4100 K) at 100 to 110 K/ps, with its pressure corrected to DFT's, to 45% of their starting temperature, and then to 300 K in a few ps. VASP, in r²SCAN at one k-point, without spin, then relaxed each glass's atoms and volume at 0 K. So fast a quench leaves more disorder than a real glass has, and the composition may really crystallise or unmix.", "cell": "Number 5 of 6. One cell's values scatter about the glass's.", "atoms_in_the_cell": {"B": 17, "Ni": 43, "P": 7, "Pt": 30}, "structure": {"method": "A learned potential's quench, relaxed in r²SCAN by VASP.", "cubic_cell_side_angstrom": 10.432, "positions_angstrom": {"B": [[10.31, 0.26, 9.92], [3.55, 9.52, 9.61], [0.69, 8.86, 1.99], [10.42, 1.62, 3.78], [5.76, 3.66, 10.34], [2.08, 6.31, 1.19], [6.37, 0.66, 5.16], [0.77, 3.35, 4.33], [0.5, 0.06, 6.82], [2.84, 4.34, 7.78], [7.84, 3.22, 2.58], [9.05, 9.26, 4.58], [6.92, 3.2, 7.03], [4.41, 8.53, 6.65], [3.82, 1.14, 9.62], [1.62, 6.41, 4.82], [9.61, 5.93, 3.05]], "Ni": [[6.03, 4.04, 2.01], [4.46, 10.4, 7.85], [7.17, 5.12, 6.2], [0.34, 6.77, 9.04], [7.05, 4.29, 8.67], [7.51, 1.29, 6.87], [0.35, 10.27, 4.68], [8.58, 0.9, 4.65], [3.82, 3.86, 9.54], [3.45, 5.55, 4.85], [9.67, 8.85, 0.41], [9.2, 3.15, 4.17], [6.63, 9.41, 6.46], [3.31, 0.05, 0.89], [2.01, 0.31, 9.05], [4.74, 2.16, 0.81], [2.93, 7.86, 5.36], [0.94, 2.88, 2.35], [6.92, 8.06, 0.36], [10.23, 2.42, 10.42], [3.78, 6.03, 8.36], [7.78, 5.65, 0.95], [0.81, 8.43, 6.25], [3.13, 2.14, 7.93], [5.68, 6.73, 2.1], [7.15, 9.58, 3.98], [9.19, 1.75, 2.17], [9.1, 9.75, 6.53], [4.23, 7.93, 0.24], [10.33, 6.62, 1.29], [9.35, 4.63, 9.62], [1.3, 5.3, 3.03], [4.31, 3.41, 3.85], [8.14, 8.64, 8.67], [5.46, 10.23, 10.16], [8.39, 6.17, 8.01], [0.2, 1.97, 5.83], [2.32, 2.27, 0.12], [2.05, 1.6, 4.1], [9.53, 4.29, 1.89], [4.2, 0.99, 3.11], [0.24, 9.21, 8.55], [9.36, 9.84, 2.72]], "P": [[5.95, 5.97, 7.77], [7.39, 9.76, 1.71], [8.81, 6.93, 10.07], [9.61, 7.7, 7.32], [3.05, 2.51, 2.2], [5.24, 5.41, 3.66], [6.76, 10.39, 8.39]], "Pt": [[3.25, 7.18, 2.7], [1.23, 4.65, 0.31], [6.74, 2.85, 4.95], [8.29, 7.45, 5.41], [0.82, 0.45, 1.27], [10.19, 5.24, 5.09], [2.31, 3.5, 5.75], [7.74, 3.06, 0.39], [2.36, 9.59, 3.29], [9.89, 1.26, 8.14], [9.01, 3.62, 7.07], [5.19, 9.24, 2.17], [8.16, 0.44, 10.25], [5.52, 5.74, 10.19], [5.73, 2.1, 8.75], [4.72, 9.55, 4.82], [2.76, 8.34, 8.03], [7.66, 5.12, 3.69], [0.98, 3.57, 8.32], [1.78, 8.21, 0.3], [2.42, 0.06, 6.22], [6.64, 1.42, 2.57], [4.8, 4.09, 6.84], [3.59, 4.7, 1.63], [5.54, 7.01, 5.54], [5.58, 8.1, 8.48], [8.12, 7.56, 2.62], [4.48, 1.64, 5.67], [1.67, 5.97, 6.93], [0.28, 7.73, 3.75]]}}, "density": {"method": "The volume that VASP's r²SCAN gave after the learned potential's quench.", "known_error": "Against 31 measured amorphous metals it was 3% high on average, and its root-mean-square error in a change was 9%.", "g_per_cm3": 12.8}, "resistivity": {"method": "Calculated by the Kubo–Greenwood formula, in r²SCAN without spin, by our plane-wave PAW DFT code, at 500 eV on a shifted 3×3×3 mesh. The formula's delta function is broadened to a half-width of 0.1 eV at 1/e of its height. The conductivity is averaged over the axes. The structure is VASP's relaxed one, with no thermal motion, so the temperature enters only by the Fermi function. Spin–orbit coupling, localisation beyond the cell, and a real sample's impurities, voids and surfaces are left out.", "known_error": "It narrowly missed our bar on 93 measured amorphous metals with under 40% of Mn, Fe and Co. It was about 10% low on average, and the root-mean-square error of the logarithm was 26% (32% among films), against 53% for one constant. By a split made afterwards, the 71 that are based on transition metals give 21% against 28%, with 83% of clearly different pairs in the right order, where our bar is 85%. All ten that measure over 300 µΩ cm came out at 0.4 to 0.7 of that. Only one of the 93 held nitrogen, and none was a boride or phosphide of an early transition metal.", "cautions": ["Some of these results are doubtful; see the notes after them."], "at_300_k_microohm_cm": 118.0, "at_other_broadenings_microohm_cm": {"0.05 eV": 138.0, "0.2 eV": 118.0, "0.4 eV": 128.0}, "notes_on_the_results": {"cautions": ["In this cell, the program found no broadening at which the conductivity is level at 300 K.", "Among the checked alloys that were calculated at 100 to 200 µΩ cm, one constant did as well as this method (22%), so a small difference from another such alloy may not be real."]}}, "density_of_states": {"method": "Our sums over the same levels, in r²SCAN without spin, by our plane-wave PAW DFT code, each broadened by exp(−x²/s²) with s = 0.15 eV, and counting both spins.", "known_error": "It wasn't checked against measurements. A measured Sommerfeld coefficient is larger than the bare one, by the electrons' coupling to vibrations and spins.", "at_the_fermi_level_per_ev_and_atom": 0.58}, "run_times": ["r²SCAN ground state and Kubo–Greenwood sums in our DFT code (97 atoms): 208 s on 16 vCPUs (AMD EPYC)."]}